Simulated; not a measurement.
{"material": "MgCuSb", "space_group": "F-43m (216)", "method": "Plane-wave PAW DFT in our DFT code, on a perfect, fully ordered crystal, which may really be disordered, or stable only at another pressure or temperature. The main method, r²SCAN, relaxed it at 0 K within its space group, and searched its primitive cell for a lower electronic or magnetic state. Its Fermi surface is in r²SCAN, PBEsol, LAK (the meta-GGA of Lebeda, Aschebrock and Kümmel), HSE06 and r²SCAN with spin–orbit coupling, all from that structure and any moments, with no further search. Spin–orbit coupling is left out unless it's named. The interpolated bands were cut into sheets at a row of energies, for a thermal mean at 295 K, and Chambers's formula was summed over the electrons' semiclassical orbits on them, without magnetic breakdown. Except in any section on phonons, the scattering isn't calculated. Every state is assumed to have either the same mean free path λ or the same relaxation time, whose size then cancels from the weak-field Hall coefficient.", "definitions": "The Hall tensor R is that of E = (R B) × J, and is negative for electrons. Its mean is a third of its trace. The Hall density is 1/|eR|, from that mean, and counts the carriers only for a single round pocket. ρλ is the resistivity times an equal path, and its mean is that of the mean conductivity. The Hall mobility is the size of the mean R over the mean resistivity, so in an anisotropic metal it mixes directions. It's left out where the anisotropy is extreme, or puts it above the mobility for every choice of axes. The ballistic conductance is per area of the named plane. x lies along a, y in the plane of a and b, and z at right angles to both.", "tests": "Our tests, as shares of a Hall tensor's largest component (or of 0.5e-10 m³/C, if that is more), for assumed scattering: in the main method, finer meshes and sheets moved about 4,000 metals' tensors at 0 K by a median 0.3%, about one in 100 by over 10%, and the worst by 56%. Our own sum over the triangles stands in for the orbits where the usual sheets failed, where ρλ differs over tenfold between directions, or where the tensors at 0 and 295 K lie very far apart. In PBEsol, VASP with BoltzTraP2 repeated 131 cells of up to 8 atoms within a median 2.5% for equal paths and 5% for equal times, though a tenth were over about 20% off, and the worst 73%. The finer settings moved the mean transverse magnetoresistance at 100 T nm by a median 0.3% of itself and up to 20%, where it's over 0.001%. HSE06's k-mesh is twice as coarse as the others', and neither it nor the phonons' meshes were tested.", "lab_check": "Our Hall coefficients missed their lab check, which was fixed beforehand for equal paths. In 15 nonmagnetic compounds at room temperature, two of them silicides and none an aluminide, the main method's differed from the measured ones by a median 59%, with one sign wrong, and 5 of 14 elements' signs were wrong too. For equal times the compounds' differed by 57%, with no sign wrong. With the phonons' own scattering they differed by 39%, with no sign wrong, in the 14 that gave a value. Most of the measurements are of films or were read off figures, and three doubtful ones were left out. Other studies of three of our worst misses, which we looked for only afterwards, differ from those used by up to tenfold and lie nearer to ours, so these figures may overstate our errors up to twofold.", "series": ["Crystals in F-43m with 1 Mg, 1 Sb and 1 X in the primitive cell: Hall coefficients", "Crystals in F-43m with 1 Cu, 1 Mg and 1 X in the primitive cell: Hall coefficients"], "doubts": ["Some of these results are doubtful; see the notes after them."], "with_the_phonons'_scattering": {"method": "The linearised Boltzmann equation was solved at 295 K, at each functional's own 0 K lattice and without spin–orbit coupling, with harmonic phonons and their couplings from density-functional perturbation theory. It leaves out thermal expansion, anharmonicity, defects and all other scattering. The mean free path is ρλ over the resistivity, averaged over three axes.", "by_method": {"r²SCAN": {"Hall_coefficient_1e-10_m3_C": 19.1, "resistivity_uohm_cm": 25.8, "mean_free_path_nm": 23.7, "Hall_mobility_cm2_V_s": 74.0, "cell_lengths_A": [6.186, 6.186, 6.186]}, "PBEsol": {"Hall_coefficient_1e-10_m3_C": 10.1, "resistivity_uohm_cm": 18.0, "mean_free_path_nm": 22.0, "Hall_mobility_cm2_V_s": 56.0, "cell_lengths_A": [6.162, 6.162, 6.162]}, "RPBE": {"Hall_coefficient_1e-10_m3_C": 5.05, "resistivity_uohm_cm": 21.2, "mean_free_path_nm": 19.0, "Hall_mobility_cm2_V_s": 24.0, "cell_lengths_A": [6.316, 6.316, 6.316]}}, "the_resistivity's_lab_check": "This method missed its lab check. At room temperature the main method differed from the measured phonon-limited resistivities of 10 compounds by a factor of 1.6 on average (7 too low). Studies of one compound can differ by 70%. It differed from 16 less certain values, most of which include defects' resistance, by a factor of 1.9 on average (15 too low)."}, "Hall_coefficient_at_295_K_for_assumed_scattering_1e-10_m3_C": {"r²SCAN": {"equal_mean_free_paths": 4.31, "equal_relaxation_times": 12.4}, "PBEsol": {"equal_mean_free_paths": 1.96, "equal_relaxation_times": 5.18}, "LAK": {"equal_mean_free_paths": 3.07, "equal_relaxation_times": 9.47}, "HSE06": {"equal_mean_free_paths": 5.36, "equal_relaxation_times": 6.7}, "r²SCAN with spin–orbit coupling": {"equal_mean_free_paths": -5.65, "equal_relaxation_times": -8.08}}, "its_mean_for_equal_paths": {"sign": "The methods disagree on its sign.", "range_across_methods_1e-10_m3_C": 11.0, "as_percent_of_their_mean_size": 270.0}, "from_that_mean": {"r²SCAN": {"sign": "as of holes", "Hall_density_1e22_per_cm3": 1.45, "Hall_density_per_atom": 0.286, "Hall_mobility_for_each_nm_of_path_cm2_V_s": 0.706}, "PBEsol": {"sign": "as of holes", "Hall_density_1e22_per_cm3": 3.18, "Hall_density_per_atom": 0.628, "Hall_mobility_for_each_nm_of_path_cm2_V_s": 0.497}, "LAK": {"sign": "as of holes", "Hall_density_1e22_per_cm3": 2.04, "Hall_density_per_atom": 0.401, "Hall_mobility_for_each_nm_of_path_cm2_V_s": 0.602}, "HSE06": {"sign": "as of holes", "Hall_density_1e22_per_cm3": 1.17, "Hall_density_per_atom": 0.23, "Hall_mobility_for_each_nm_of_path_cm2_V_s": 0.812}}, "by_band_in_r²SCAN_for_equal_paths": {"about": "The bands near the Fermi level, upwards in energy, but for those with next to no part. Two that a screw axis sticks together on a face of the zone count as one.", "bands": [{"percent_of_the_conductivity": 1.8, "part_of_the_mean_Hall_coefficient_1e-10_m3_C": 2.79}, {"percent_of_the_conductivity": 10.3, "part_of_the_mean_Hall_coefficient_1e-10_m3_C": 8.36}, {"percent_of_the_conductivity": 41.8, "part_of_the_mean_Hall_coefficient_1e-10_m3_C": 19.2}, {"percent_of_the_conductivity": 46.1, "part_of_the_mean_Hall_coefficient_1e-10_m3_C": -26.1}]}, "magnetoresistance": {"about": "The rise of the resistivity in a field, in % and to no finer than 0.001, for equal paths. It depends only on the field times the path. A mean is over fields and currents along x, y and z. These values have no lab check.", "transverse_mean": {"r²SCAN": {"100 T nm": 2.6, "1000 T nm": 100.0}, "PBEsol": {"100 T nm": 2.0, "1000 T nm": 74.0}, "LAK": {"100 T nm": 2.2, "1000 T nm": 89.0}, "HSE06": {"100 T nm": 2.8, "1000 T nm": 110.0}, "r²SCAN with spin–orbit coupling": {"100 T nm": 1.7, "1000 T nm": 85.0}}, "longitudinal_mean": {"r²SCAN": {"100 T nm": 1.6, "1000 T nm": 24.0}, "PBEsol": {"100 T nm": 1.3, "1000 T nm": 22.0}, "LAK": {"100 T nm": 1.4, "1000 T nm": 22.0}, "HSE06": {"100 T nm": 1.7, "1000 T nm": 24.0}, "r²SCAN with spin–orbit coupling": {"100 T nm": 0.9, "1000 T nm": 16.0}}}, "Fermi_surface": {"r²SCAN": {"rho_lambda_1e-16_ohm_m2": 61.0, "mean_speed_1e5_m_s": 5.99, "ballistic_conductance_1e15_S_m2": {"(001)": 0.12, "(110)": 0.124, "(111)": 0.125}}, "PBEsol": {"rho_lambda_1e-16_ohm_m2": 39.4, "mean_speed_1e5_m_s": 6.76, "ballistic_conductance_1e15_S_m2": {"(001)": 0.184, "(110)": 0.19, "(111)": 0.194}}, "LAK": {"rho_lambda_1e-16_ohm_m2": 50.9, "mean_speed_1e5_m_s": 6.56, "ballistic_conductance_1e15_S_m2": {"(001)": 0.143, "(110)": 0.148, "(111)": 0.149}}, "HSE06": {"rho_lambda_1e-16_ohm_m2": 66.0, "mean_speed_1e5_m_s": 6.24, "ballistic_conductance_1e15_S_m2": {"(001)": 0.111, "(110)": 0.114, "(111)": 0.115}}, "r²SCAN with spin–orbit coupling": {"rho_lambda_1e-16_ohm_m2": 64.7, "mean_speed_1e5_m_s": 5.83, "ballistic_conductance_1e15_S_m2": {"(001)": 0.11, "(110)": 0.117, "(111)": 0.12}}}, "at_0_K": {"Hall_coefficient_1e-10_m3_C": {"r²SCAN": {"equal_mean_free_paths": 4.33, "equal_relaxation_times": 12.5}, "LAK": {"equal_mean_free_paths": 3.07, "equal_relaxation_times": 9.54}, "HSE06": {"equal_mean_free_paths": 5.46, "equal_relaxation_times": 6.79}, "r²SCAN with spin–orbit coupling": {"equal_mean_free_paths": -5.75, "equal_relaxation_times": -8.51}}, "largest_change_of_a_component_with_finer_meshes_and_sheets_in_r²SCAN": {"equal_mean_free_paths": {"1e-10_m3_C": 0.014, "percent_of_the_largest_component": 0.3}, "equal_relaxation_times": {"1e-10_m3_C": 0.084, "percent_of_the_largest_component": 0.7}}}, "copper_calculated_likewise": {"Hall_coefficient_at_295_K_1e-10_m3_C": {"with_the_phonons'_scattering": {"r²SCAN": -0.399, "PBEsol": -0.389, "RPBE": -0.477}, "equal_mean_free_paths": {"r²SCAN": -0.357, "PBEsol": -0.358, "LAK": -0.35, "HSE06": -0.375}, "equal_relaxation_times": {"r²SCAN": -0.452, "PBEsol": -0.453, "LAK": -0.444, "HSE06": -0.472}}, "transverse_magnetoresistance_at_100_T_nm_percent": {"r²SCAN": 0.027, "PBEsol": 0.027, "LAK": 0.027, "HSE06": 0.028}}, "structure_in_r²SCAN": {"conventional_cell": {"lengths_A": [6.1856, 6.1856, 6.1856], "angles_deg": [90.0, 90.0, 90.0]}, "primitive_vectors_A": [[0.0, 3.0928, 3.0928], [3.0928, 0.0, 3.0928], [3.0928, 3.0928, 0.0]], "fractional_sites": [["Mg", 0.0, 0.0, 0.0], ["Cu", 0.25, 0.25, 0.25], ["Sb", 0.5, 0.5, 0.5]]}, "notes_on_the_results": {"doubts": ["In r²SCAN its bands' parts of the mean Hall coefficient for equal paths nearly cancel, so unequal scattering could change even its sign."]}, "run_times": ["r²SCAN relaxation of the crystal, with a search for lower electronic states, in our DFT code (3 atoms): 20 s on 32 vCPUs (AMD EPYC).", "r²SCAN Fermi sheets at 295 K, with their orbits in a magnetic field, in our DFT code (3 atoms): 93 s on 16 vCPUs (Intel Xeon).", "r²SCAN Fermi sheets at 0 K, with their orbits in a magnetic field, in our DFT code, 2 runs (3 atoms): 12 to 22 s each on 16 vCPUs (Intel Xeon).", "PBEsol Fermi sheets at 295 K, with their orbits in a magnetic field, in our DFT code (3 atoms): 91 s on 16 vCPUs (Intel Xeon).", "LAK Fermi sheets at 295 K, with their orbits in a magnetic field, in our DFT code (3 atoms): 55 s on 16 vCPUs (AMD EPYC).", "LAK Fermi sheets at 0 K, with their orbits in a magnetic field, in our DFT code (3 atoms): 25 s on 16 vCPUs (Intel Xeon).", "HSE06 Fermi sheets at 295 K, with their orbits in a magnetic field, in our DFT code (3 atoms): 112 s on 16 vCPUs (Intel Xeon).", "HSE06 Fermi sheets at 0 K, with their orbits in a magnetic field, in our DFT code (3 atoms): 18 s on 16 vCPUs (AMD EPYC).", "r²SCAN with spin–orbit coupling Fermi sheets at 295 K, with their orbits in a magnetic field, in our DFT code (3 atoms): 47 s on 16 vCPUs (Intel Xeon).", "r²SCAN with spin–orbit coupling Fermi sheets at 0 K, with their orbits in a magnetic field, in our DFT code (3 atoms): 41 s on 16 vCPUs (Intel Xeon).", "r²SCAN phonons and their Hall coefficient, in our DFT code (3 atoms): 962 s on 32 vCPUs (AMD EPYC).", "PBEsol relaxation of the crystal, with a search for lower electronic states, in our DFT code (3 atoms): 22 s on 32 vCPUs (AMD EPYC 9755).", "PBEsol phonons and their Hall coefficient, in our DFT code (3 atoms): 734 s on 32 vCPUs (Intel Xeon).", "RPBE relaxation of the crystal, with a search for lower electronic states, in our DFT code (3 atoms): 36 s on 32 vCPUs (Intel Xeon).", "RPBE phonons and their Hall coefficient, in our DFT code (3 atoms): 623 s on 32 vCPUs (Intel Xeon)."]}